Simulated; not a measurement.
{"formula": "Rb2CdPb", "space_group": "Cmcm", "property": "elastic stiffness", "method": {"name": "r²SCAN, from the stresses under strains of about 1% with the atoms relaxed, at 0 K", "program": "dft", "known_error": "In our tests of r²SCAN on semiconductors and insulators without moments, the bulk modulus was typically 6% from the measured one (167 crystals), and the shear modulus 4%, mostly too high (57). The strained cells have tetrahedra with Blöchl's correction."}, "notes": ["The constants are the independent ones, in Voigt's notation, with x along a and y in the plane of a and b.", "The first three moduli are a polycrystal's, as Hill's means of Reuss's and Voigt's bounds, and they give the sound speeds and the Debye temperature. The hydrostatic bulk modulus is a single crystal's, in the limit of zero pressure. The minimum conductivity is Cahill's estimate of what vibrations alone would carry in the same solid fully disordered, at high temperature, and isn't the crystal's.", "An elastically stable crystal can still have unstable vibrations.", "The values leave out spin–orbit coupling.", "The remaining notes are on the crystal's structure and ground state.", "Without spin–orbit coupling, the gap in r²SCAN of a compound of Pb, Bi or Po can be far wider than the real one, as it is in PbTe and Bi₂Te₃."], "structure": {"cell": {"a": 11.534, "b": 8.799, "c": 6.793}, "sites": [["Rb", "8g", 0.171, 0.3527, 0.25], ["Cd", "4a", 0, 0, 0], ["Pb", "4c", 0, 0.7397, 0.25]], "relaxed_in": "r²SCAN", "starting_structure": "a calculated one, made by putting other elements into a structure from the Materials Project or the Crystallography Open Database and relaxing it with the learned potential PET-OMat"}, "values": {"bulk_modulus_GPa": 12.5, "shear_modulus_GPa": 6.4, "young_modulus_GPa": 16.4, "poisson_ratio": 0.28, "elastically_stable": true, "elastic_constants_GPa": {"C11": 25.6, "C12": 5.7, "C13": 4.9, "C22": 23.3, "C23": 12.0, "C33": 19.3, "C44": 12.6, "C55": 5.0, "C66": 3.3}, "density_g_per_cm3": 4.73, "hydrostatic_bulk_modulus_GPa": 12.5, "bulk_modulus_bounds_GPa": [12.5, 12.6], "shear_modulus_bounds_GPa": [5.5, 7.2], "universal_anisotropy_index": 1.5, "bulk_over_shear_modulus": 1.96, "young_moduli_along_x_y_z_GPa": [23.9, 15.5, 13.0], "linear_compressibilities_along_x_y_z_per_TPa": [28.6, 19.1, 32.7], "longitudinal_sound_speed_km_per_s": 2.11, "transverse_sound_speed_km_per_s": 1.16, "mean_sound_speed_km_per_s": 1.29, "debye_temperature_K": 110, "minimum_lattice_thermal_conductivity_W_per_m_K": 0.2}, "ground_state": {"method": "r²SCAN", "program": "dft", "energy_above_hull_meV_per_atom": 0, "magnetic_order": "none"}, "run_times": {"this_property": ["r²SCAN relaxation in a fixed cell for the elastic constants, 6 runs (8 atoms, 10×10×10 k-mesh): from 42 s to 54 s (both of those: 4 steps) on 16 vCPUs (Intel Xeon), summing to 4.7 min."]}}